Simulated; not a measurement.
{"formula": "SrAl2Sb2O7", "space_group": "R32", "property": "relaxed structure and formation energy", "method": {"name": "r²SCAN", "program": "dft", "known_error": "On oxides and halides in our tests, it missed measured formation enthalpies by 0.07 eV per atom and volumes by 1% on average. Its competing phases and elements may have used any of our builds. Put on one zero, their energies agreed within 0.13 meV per atom in nine of ten, but about one magnetic run in fifty ended in another state."}, "notes": ["A learned potential took the relaxation's first steps, and DFT finished it. No distortion of lower symmetry was looked for, except any that an order of spins or orbitals brings, so the crystal may be unstable against one.", "The values with spin–orbit coupling rest on a further run, with no atom moved. All the others leave it out.", "The hull is built from a list of measured and predicted phases of these elements, in the same method. Most of those were relaxed by a learned potential and then loosely by DFT, which in a few left the potential's cell as it was.", "A label such as O1 counts that element's sites, in the structure's order.", "The formation energy is relative to fcc Sr (ferromagnetic in r²SCAN, unlike the real metal; the moments lower that metal by about 8 meV per Sr atom), fcc Al, rhombohedral Sb and O₂ molecules.", "Our list of phases has no other structure of this formula, so none was compared.", "The gap in r²SCAN is typically 20 to 30% too narrow, by our tests."], "structure": {"cell": {"a": 5.36, "c": 23.355}, "sites": [["Sr", "3a", 0, 0, 0], ["Al", "6c", 0, 0, 0.4263], ["Sb", "6c", 0, 0, 0.2214], ["O", "3b", 0, 0, 0.5], ["O", "18f", -0.0002, 0.613, 0.0672]], "relaxed_in": "r²SCAN", "before_relaxation": {"source": "a calculated one, made by putting other elements into a structure from the Materials Project or the Crystallography Open Database and relaxing it with the learned potential PET-OMat", "space_group": "R32", "cell": {"a": 5.402, "c": 23.813}, "sites": [["Sr", "3a", 0, 0, 0], ["Al", "6c", 0, 0, 0.4271], ["Sb", "6c", 0, 0, 0.2215], ["O", "3b", 0, 0, 0.5], ["O", "18f", 0.0018, 0.6172, 0.0676]]}}, "values": {"formation_energy_eV_per_atom": -2.531, "energy_above_hull_meV_per_atom": 25, "cohesive_energy_eV_per_atom": 5.36, "band_gap_eV": 3.73, "gap_is_direct": false, "least_direct_gap_eV": 3.96, "density_g_per_cm3": 4.26, "volume_Å3_per_atom": 16.14, "magnetic_order": "none", "formation_energy_with_spin_orbit_eV_per_atom": -2.526, "band_gap_with_spin_orbit_eV": 3.72, "least_direct_gap_with_spin_orbit_eV": 3.95, "dimensions_of_bonding": 3, "is_polar": false, "nearest_neighbours_Å": {"Al–O": 1.72, "Sb–O": 1.96, "Sr–O": 2.6}, "neighbours": {"Sr": "6 O at 2.60 Å [SrO₆ trigonal prism]", "Al": "4 O (1 at 1.72 and 3 at 1.77 Å) [AlO₄ tetrahedron]", "Sb": "3 O at 1.96 Å [SbO₃ trigonal pyramid]", "O1": "2 Al at 1.72 Å (180° apart)", "O2": "1 Al at 1.77 Å, 1 Sb at 1.96 Å (Al–O–Sb 114°) and 1 Sr at 2.60 Å"}, "shortest_distances_of_other_pairs_Å": {"Al–Sb": 3.13, "Al–Al": 3.44, "Sr–Al": 3.78}, "lowest_mixture_of_other_formulas": [{"formula": "SrSb2O4", "space_group": "C2/m", "share_of_atoms": 0.5, "formation_energy_eV_per_atom": -2.017, "structure_is_by_analogy": true}, {"formula": "SrAl12O19", "space_group": "P6_3/mmc", "share_of_atoms": 0.381, "formation_energy_eV_per_atom": -3.321, "structure_is_from": "the Materials Project"}, {"formula": "AlSbO3", "space_group": "R-3", "share_of_atoms": 0.119, "formation_energy_eV_per_atom": -2.375, "structure_is_from": "Alexandria"}], "energy_above_that_mixture_meV_per_atom": 25}, "notes_on_the_results": {"notes": ["Through its 6 O, Sr shares corners with 6 Al and 6 Sb. Through its 4 O, Al shares corners with 3 Sr, 1 Al (Al–O–Al 180°) and 3 Sb. Through its 3 O, Sb shares corners with 3 Sr and 3 Al.", "No moments survive from a start with parallel spins.", "The band gap is indirect, from Γ to a point near k = (0.34, 0.34, 0). The least direct gap lies at a point near k = (0.34, 0.34, 0). Here k is in the reciprocal axes of the conventional cell."]}, "run_times": {"relaxation_and_ground_state": ["The learned potential PET-MAD, first guess at the structure, which DFT may not use (12 atoms): 10 s on 4 vCPUs (Intel Xeon).", "r²SCAN single point, 3 runs (12 atoms): from 10 s (49 k-points, spin-polarised) to 15 s (196 k-points) on 4 vCPUs (Intel Xeon), summing to 39 s.", "r²SCAN relaxation (12 atoms, 49 k-points, 5 steps): 14 s on 4 vCPUs (Intel Xeon Platinum 8488C).", "r²SCAN single point with band energies, 3 runs (12 atoms, 49 k-points): from 5 s (bands at 12 k-points) to 18 s (bands at 51 k-points) on 4 vCPUs, summing to 30 s.", "r²SCAN+SOC single point with band energies (12 atoms, 32 k-points, bands at 11 k-points): 9 s on 16 vCPUs (AMD EPYC).", "Together these used 8.6 vCPU-minutes."]}}